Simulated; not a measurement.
{"formula": "InGaSnO5", "space_group": "P2/m", "property": "infrared spectrum", "method": {"name": "r²SCAN, from the harmonic vibrations at Γ and the Born charges", "program": "dft", "known_error": "In our tests of r²SCAN on 200 measured infrared and Raman lines of 41 crystals, half of the frequencies were within 1.6% and nine in ten within 7%, soft ones worst, but no intensity was compared with a measurement."}, "notes": ["By symmetry, the optical modes are 30Ag + 15Bg, seen in Raman spectra alone; and 16Au + 32Bu, seen in infrared spectra alone.", "Only a few kinds of bond are examined in naming a mode's motion, so it may also stretch others.", "The lines are at their harmonic, transverse frequencies. Stability away from Γ wasn't calculated. Intensities are areas, averaged over directions and for a mole of the formula as it's written. A relative one has the largest as 100, and is null where symmetry forbids the line. Brackets give the direction of the field that is absorbed. Only the main shares of the kinetic energy are given.", "The values leave out spin–orbit coupling.", "The remaining notes are on the crystal's structure and ground state.", "The gap of an oxide of Zn, Cd, In or tetravalent Sn in r²SCAN is often half the real one."], "caution": "Some of these results are doubtful; see the notes after them.", "values": {"infrared_active_lines": 48, "strongest_line_cm-1": 586, "its_intensity_km_per_mol": 612, "total_intensity_km_per_mol": 5209, "highest_polar_longitudinal_frequency_cm-1": 766, "lines": [{"frequency_cm-1": 55, "symmetry": "Bu (⊥ b)", "relative_intensity": 0, "raman_active": false, "kinetic_energy": "Sn 48%, O 23%, In 19%"}, {"frequency_cm-1": 73, "symmetry": "Ag", "relative_intensity": null, "raman_active": true, "kinetic_energy": "In 52%, Sn 22%, O 15%"}, {"frequency_cm-1": 80, "symmetry": "Bg", "relative_intensity": null, "raman_active": true, "kinetic_energy": "In 42%, Sn 25%, O 17%"}, {"frequency_cm-1": 81, "symmetry": "Au (∥ b)", "relative_intensity": 0, "raman_active": false, "kinetic_energy": "Sn 60%, In 22%, O 16%"}, {"frequency_cm-1": 82, "symmetry": "Bu (⊥ b)", "relative_intensity": 0, "raman_active": false, "kinetic_energy": "Sn 38%, In 27%, Ga 22%"}, {"frequency_cm-1": 92, "symmetry": "Au (∥ b)", "relative_intensity": 0, "raman_active": false, "kinetic_energy": "Ga 42%, Sn 24%, In 18%"}, {"frequency_cm-1": 93, "symmetry": "Ag", "relative_intensity": null, "raman_active": true, "kinetic_energy": "In 36%, Ga 29%, O 18%"}, {"frequency_cm-1": 95, "symmetry": "Bg", "relative_intensity": null, "raman_active": true, "kinetic_energy": "In 38%, Sn 24%, Ga 22%"}, {"frequency_cm-1": 112, "symmetry": "Au (∥ b)", "relative_intensity": 0, "raman_active": false, "kinetic_energy": "In 50%, Ga 22%, Sn 15%"}, {"frequency_cm-1": 112, "symmetry": "Ag", "relative_intensity": null, "raman_active": true, "kinetic_energy": "O 34%, In 28%, Ga 27%"}, {"frequency_cm-1": 114, "symmetry": "Bu (⊥ b)", "relative_intensity": 4, "raman_active": false, "kinetic_energy": "Sn 41%, O 34%, Ga 18%"}, {"frequency_cm-1": 118, "symmetry": "Bg", "relative_intensity": null, "raman_active": true, "kinetic_energy": "In 58%, Ga 29%"}, {"frequency_cm-1": 121, "symmetry": "Au (∥ b)", "relative_intensity": 0, "raman_active": false, "kinetic_energy": "Sn 66%, Ga 15%"}, {"frequency_cm-1": 121, "symmetry": "Bg", "relative_intensity": null, "raman_active": true, "kinetic_energy": "Ga 59%, Sn 26%"}, {"frequency_cm-1": 126, "symmetry": "Bg", "relative_intensity": null, "raman_active": true, "kinetic_energy": "Ga 44%, In 35%"}, {"frequency_cm-1": 128, "symmetry": "Ag", "relative_intensity": null, "raman_active": true, "kinetic_energy": "O 47%, Sn 23%, In 23%"}, {"frequency_cm-1": 137, "symmetry": "Bu (⊥ b)", "relative_intensity": 4, "raman_active": false, "kinetic_energy": "Sn 37%, O 32%, In 29%"}, {"frequency_cm-1": 138, "symmetry": "Au (∥ b)", "relative_intensity": 0, "raman_active": false, "kinetic_energy": "In 41%, Ga 34%"}, {"frequency_cm-1": 143, "symmetry": "Ag", "relative_intensity": null, "raman_active": true, "kinetic_energy": "In 52%, O 30%"}, {"frequency_cm-1": 146, "symmetry": "Bu (⊥ b)", "relative_intensity": 0, "raman_active": false, "kinetic_energy": "Ga 31%, O 30%, In 21%"}, {"frequency_cm-1": 151, "symmetry": "Au (∥ b)", "relative_intensity": 0, "raman_active": false, "kinetic_energy": "Sn 50%, Ga 35%"}, {"frequency_cm-1": 164, "symmetry": "Ag", "relative_intensity": null, "raman_active": true, "kinetic_energy": "O 41%, Ga 27%, Sn 21%"}, {"frequency_cm-1": 164, "symmetry": "Bu (⊥ b)", "relative_intensity": 4, "raman_active": false, "kinetic_energy": "In 30%, O 29%, Sn 25%"}, {"frequency_cm-1": 177, "symmetry": "Bu (⊥ b)", "relative_intensity": 9, "raman_active": false, "kinetic_energy": "O 41%, Ga 35%"}, {"frequency_cm-1": 179, "symmetry": "Ag", "relative_intensity": null, "raman_active": true, "kinetic_energy": "O 56%, In 19%"}, {"frequency_cm-1": 190, "symmetry": "Bu (⊥ b)", "relative_intensity": 3, "raman_active": false, "kinetic_energy": "O 37%, In 36%, Sn 17%"}, {"frequency_cm-1": 191, "symmetry": "Ag", "relative_intensity": null, "raman_active": true, "kinetic_energy": "O 43%, Ga 32%, In 16%"}, {"frequency_cm-1": 199, "symmetry": "Bu (⊥ b)", "relative_intensity": 7, "raman_active": false, "kinetic_energy": "O 33%, In 29%, Sn 27%"}, {"frequency_cm-1": 206, "symmetry": "Ag", "relative_intensity": null, "raman_active": true, "kinetic_energy": "In 41%, O 41%"}, {"frequency_cm-1": 211, "symmetry": "Bu (⊥ b)", "relative_intensity": 3, "raman_active": false, "kinetic_energy": "O 44%, Sn 26%, In 22%"}, {"frequency_cm-1": 213, "symmetry": "Ag", "relative_intensity": null, "raman_active": true, "kinetic_energy": "Ga 41%, O 34%, In 23%"}, {"frequency_cm-1": 233, "symmetry": "Bu (⊥ b)", "relative_intensity": 14, "raman_active": false, "kinetic_energy": "Sn 43%, O 31%, In 20%"}, {"frequency_cm-1": 237, "symmetry": "Ag", "relative_intensity": null, "raman_active": true, "kinetic_energy": "Ga 48%, O 30%, In 21%"}, {"frequency_cm-1": 245, "symmetry": "Bu (⊥ b)", "relative_intensity": 14, "raman_active": false, "kinetic_energy": "O 70%, Ga 16%"}, {"frequency_cm-1": 250, "symmetry": "Bu (⊥ b)", "relative_intensity": 3, "raman_active": false, "kinetic_energy": "Ga 36%, O 35%, In 22%"}, {"frequency_cm-1": 252, "symmetry": "Ag", "relative_intensity": null, "raman_active": true, "kinetic_energy": "O 45%, Ga 26%, In 22%"}, {"frequency_cm-1": 269, "symmetry": "Bu (⊥ b)", "relative_intensity": 13, "raman_active": false, "kinetic_energy": "O 82%"}, {"frequency_cm-1": 282, "symmetry": "Ag", "relative_intensity": null, "raman_active": true, "kinetic_energy": "O 77%"}, {"frequency_cm-1": 287, "symmetry": "Ag", "relative_intensity": null, "raman_active": true, "kinetic_energy": "O 47%, Sn 24%, Ga 15%"}, {"frequency_cm-1": 287, "symmetry": "Bu (⊥ b)", "relative_intensity": 19, "raman_active": false, "kinetic_energy": "Sn 41%, Ga 23%, O 22%"}, {"frequency_cm-1": 298, "symmetry": "Bu (⊥ b)", "relative_intensity": 9, "raman_active": false, "kinetic_energy": "Sn 41%, In 21%, Ga 20%"}, {"frequency_cm-1": 315, "symmetry": "Ag", "relative_intensity": null, "raman_active": true, "kinetic_energy": "O 75%"}, {"frequency_cm-1": 316, "symmetry": "Bu (⊥ b)", "relative_intensity": 30, "raman_active": false, "kinetic_energy": "O 58%, Sn 33%"}, {"frequency_cm-1": 332, "symmetry": "Bu (⊥ b)", "relative_intensity": 20, "raman_active": false, "kinetic_energy": "O 83%"}, {"frequency_cm-1": 335, "symmetry": "Bg", "relative_intensity": null, "raman_active": true, "kinetic_energy": "O 95%"}, {"frequency_cm-1": 336, "symmetry": "Au (∥ b)", "relative_intensity": 24, "raman_active": false, "kinetic_energy": "O 95%"}, {"frequency_cm-1": 347, "symmetry": "Ag", "relative_intensity": null, "raman_active": true, "kinetic_energy": "O 86%"}, {"frequency_cm-1": 369, "symmetry": "Au (∥ b)", "relative_intensity": 6, "raman_active": false, "kinetic_energy": "O 97%"}, {"frequency_cm-1": 370, "symmetry": "Bg", "relative_intensity": null, "raman_active": true, "kinetic_energy": "O 97%"}, {"frequency_cm-1": 373, "symmetry": "Ag", "relative_intensity": null, "raman_active": true, "kinetic_energy": "O 78%"}, {"frequency_cm-1": 374, "symmetry": "Bu (⊥ b)", "relative_intensity": 30, "raman_active": false, "kinetic_energy": "O 66%, Sn 17%"}, {"frequency_cm-1": 398, "symmetry": "Bu (⊥ b)", "relative_intensity": 13, "raman_active": false, "kinetic_energy": "O 82%"}, {"frequency_cm-1": 402, "symmetry": "Ag", "relative_intensity": null, "raman_active": true, "kinetic_energy": "O 86%"}, {"frequency_cm-1": 406, "symmetry": "Bg", "relative_intensity": null, "raman_active": true, "kinetic_energy": "O 96%"}, {"frequency_cm-1": 409, "symmetry": "Bu (⊥ b)", "relative_intensity": 26, "raman_active": false, "kinetic_energy": "O 92%"}, {"frequency_cm-1": 409, "symmetry": "Au (∥ b)", "relative_intensity": 33, "raman_active": false, "kinetic_energy": "O 96%"}, {"frequency_cm-1": 409, "symmetry": "Ag", "relative_intensity": null, "raman_active": true, "kinetic_energy": "O 88%"}, {"frequency_cm-1": 413, "symmetry": "Bg", "relative_intensity": null, "raman_active": true, "kinetic_energy": "O 99%"}, {"frequency_cm-1": 417, "symmetry": "Bu (⊥ b)", "relative_intensity": 11, "raman_active": false, "kinetic_energy": "O 81%"}, {"frequency_cm-1": 425, "symmetry": "Au (∥ b)", "relative_intensity": 80, "raman_active": false, "kinetic_energy": "O 85%"}, {"frequency_cm-1": 438, "symmetry": "Ag", "relative_intensity": null, "raman_active": true, "kinetic_energy": "O 92%"}, {"frequency_cm-1": 449, "symmetry": "Bg", "relative_intensity": null, "raman_active": true, "kinetic_energy": "O 96%"}, {"frequency_cm-1": 463, "symmetry": "Au (∥ b)", "relative_intensity": 93, "raman_active": false, "kinetic_energy": "O 86%"}, {"frequency_cm-1": 488, "symmetry": "Bg", "relative_intensity": null, "raman_active": true, "kinetic_energy": "O 92%"}, {"frequency_cm-1": 502, "symmetry": "Bg", "relative_intensity": null, "raman_active": true, "kinetic_energy": "O 90%"}, {"frequency_cm-1": 503, "symmetry": "Au (∥ b)", "relative_intensity": 7, "raman_active": false, "kinetic_energy": "O 88%"}, {"frequency_cm-1": 511, "symmetry": "Bg", "relative_intensity": null, "raman_active": true, "kinetic_energy": "O 92%"}, {"frequency_cm-1": 514, "symmetry": "Au (∥ b)", "relative_intensity": 12, "raman_active": false, "kinetic_energy": "O 92%"}, {"frequency_cm-1": 526, "symmetry": "Au (∥ b)", "relative_intensity": 4, "raman_active": false, "kinetic_energy": "O 91%"}, {"frequency_cm-1": 555, "symmetry": "Ag", "relative_intensity": null, "raman_active": true, "kinetic_energy": "O 89%", "motion": "stretches Ga–O"}, {"frequency_cm-1": 558, "symmetry": "Bu (⊥ b)", "relative_intensity": 22, "raman_active": false, "kinetic_energy": "O 89%"}, {"frequency_cm-1": 568, "symmetry": "Bu (⊥ b)", "relative_intensity": 62, "raman_active": false, "kinetic_energy": "O 90%"}, {"frequency_cm-1": 570, "symmetry": "Ag", "relative_intensity": null, "raman_active": true, "kinetic_energy": "O 91%", "motion": "stretches Ga–O"}, {"frequency_cm-1": 573, "symmetry": "Bu (⊥ b)", "relative_intensity": 87, "raman_active": false, "kinetic_energy": "O 91%"}, {"frequency_cm-1": 586, "symmetry": "Bu (⊥ b)", "relative_intensity": 100, "raman_active": false, "kinetic_energy": "O 91%", "motion": "stretches Ga–O"}, {"frequency_cm-1": 593, "symmetry": "Bg", "relative_intensity": null, "raman_active": true, "kinetic_energy": "O 88%", "motion": "stretches Ga–O"}, {"frequency_cm-1": 594, "symmetry": "Ag", "relative_intensity": null, "raman_active": true, "kinetic_energy": "O 93%"}, {"frequency_cm-1": 598, "symmetry": "Au (∥ b)", "relative_intensity": 18, "raman_active": false, "kinetic_energy": "O 89%", "motion": "stretches Ga–O"}, {"frequency_cm-1": 614, "symmetry": "Ag", "relative_intensity": null, "raman_active": true, "kinetic_energy": "O 93%", "motion": "stretches Ga–O"}, {"frequency_cm-1": 624, "symmetry": "Bu (⊥ b)", "relative_intensity": 2, "raman_active": false, "kinetic_energy": "O 92%", "motion": "stretches Ga–O"}, {"frequency_cm-1": 648, "symmetry": "Bg", "relative_intensity": null, "raman_active": true, "kinetic_energy": "O 86%", "motion": "stretches Ga–O"}, {"frequency_cm-1": 651, "symmetry": "Au (∥ b)", "relative_intensity": 27, "raman_active": false, "kinetic_energy": "O 86%", "motion": "stretches Ga–O"}, {"frequency_cm-1": 666, "symmetry": "Ag", "relative_intensity": null, "raman_active": true, "kinetic_energy": "O 94%", "motion": "stretches Ga–O"}, {"frequency_cm-1": 673, "symmetry": "Bu (⊥ b)", "relative_intensity": 8, "raman_active": false, "kinetic_energy": "O 95%", "motion": "stretches Ga–O"}, {"frequency_cm-1": 688, "symmetry": "Ag", "relative_intensity": null, "raman_active": true, "kinetic_energy": "O 95%"}, {"frequency_cm-1": 702, "symmetry": "Ag", "relative_intensity": null, "raman_active": true, "kinetic_energy": "O 99%", "motion": "stretches Ga–O"}, {"frequency_cm-1": 705, "symmetry": "Bu (⊥ b)", "relative_intensity": 8, "raman_active": false, "kinetic_energy": "O 94%"}, {"frequency_cm-1": 708, "symmetry": "Bu (⊥ b)", "relative_intensity": 9, "raman_active": false, "kinetic_energy": "O 95%", "motion": "stretches Ga–O"}, {"frequency_cm-1": 730, "symmetry": "Ag", "relative_intensity": null, "raman_active": true, "kinetic_energy": "O 96%"}, {"frequency_cm-1": 737, "symmetry": "Bu (⊥ b)", "relative_intensity": 10, "raman_active": false, "kinetic_energy": "O 94%"}, {"frequency_cm-1": 753, "symmetry": "Ag", "relative_intensity": null, "raman_active": true, "kinetic_energy": "O 93%"}, {"frequency_cm-1": 756, "symmetry": "Bu (⊥ b)", "relative_intensity": 0, "raman_active": false, "kinetic_energy": "O 92%"}, {"frequency_cm-1": 771, "symmetry": "Ag", "relative_intensity": null, "raman_active": true, "kinetic_energy": "O 94%", "motion": "stretches Ga–O"}]}, "structure": {"cell": {"a": 10.911, "b": 3.216, "c": 11.845, "beta": 99.16}, "sites": [["In", "2m", 0.3819, 0, 0.3299], ["In", "2n", 0.3031, 0.5, 0.0766], ["Ga", "2m", 0.4008, 0, 0.8483], ["Ga", "2n", 0.0853, 0.5, 0.2645], ["Sn", "1a", 0, 0, 0], ["Sn", "1c", 0, 0, 0.5], ["Sn", "2n", 0.3095, 0.5, 0.5926], ["O", "2m", 0.0482, 0, 0.334], ["O", "2m", 0.1852, 0, 0.0271], ["O", "2m", 0.3012, 0, 0.706], ["O", "2m", 0.3091, 0, 0.4845], ["O", "2m", 0.4273, 0, 0.1503], ["O", "2n", 0.0035, 0.5, 0.1156], ["O", "2n", 0.1156, 0.5, 0.548], ["O", "2n", 0.2538, 0.5, 0.2567], ["O", "2n", 0.3721, 0.5, 0.9164], ["O", "2n", 0.4953, 0.5, 0.636]], "relaxed_in": "r²SCAN", "starting_structure": "a calculated one from the Materials Project"}, "ground_state": {"method": "r²SCAN", "program": "dft", "energy_above_hull_meV_per_atom": 15, "magnetic_order": "none"}, "notes_on_the_results": {"notes": ["The second strongest line, at 463 cm⁻¹, is 93% as strong as the strongest, so a small error could make them change places.", "The Born charges, as means over directions and each element's atoms, are 3.26 for In, 2.92 for Ga, 4.13 for Sn and −2.06 for O. A line's dipole needn't follow from the mean Born charges, since their principal values run from 3.07 to 4.71 for Sn and from −2.99 to −1.15 for O."]}, "run_times": {"this_property": ["r²SCAN DFPT Γ-point phonons, permittivity and Born charges with their ground state (32 atoms, 42 k-points, further k-points of its own for the field's response): 4.5 min on 16 vCPUs (AMD EPYC)."]}}